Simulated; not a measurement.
{"formula": "Ba2CuTeO6", "space_group": "P-1", "property": "the optical frequencies, with the atoms that move in each", "method": {"name": "lattice dynamics at Γ, starting from the crystal as relaxed in r²SCAN", "program": "our DFT code", "run_in": "r²SCAN", "as_run": ["Our DFT code calculated the vibrations at Γ from displacements in r²SCAN, for the relaxed crystal, in its magnetic order."], "in_general": "The harmonic frequencies at the zone centre of the primitive cell are calculated in the ground state's own method and magnetic order, for a metal or an insulator. They leave out the longitudinal shift, anharmonicity and the rest of the zone, so they can't show that a crystal is stable. Against 15 or more crystals' measurements, r²SCAN's and HSE06's highest frequency was typically 2 or 3% off, more if soft. Our DFT code gives the force constants, or VASP the forces on displaced atoms, from which our own scripts take them. The scripts impose the crystal's symmetry and the acoustic sum rule, and find the modes."}, "notes": ["Our DFT code calculated the vibrations at Γ from displacements in r²SCAN, for the relaxed crystal, in its magnetic order."], "values": {"lowest_optical_vibration_at_Γ_in_cm⁻¹": 53, "highest_vibration_at_Γ_without_the_longitudinal_shift_in_cm⁻¹": 696}, "structure": {"cell": {"a": 5.722, "b": 5.878, "c": 10.138, "alpha": 74.19, "beta": 88.72, "gamma": 61.06}, "sites": [["Ba", "2i", 0.1278, 0.7388, 0.3772], ["Ba", "2i", 0.2929, 0.4345, 0.8517], ["Cu", "2i", 0.3962, 0.1837, 0.2152], ["Te", "1a", 0, 0, 0], ["Te", "1f", 0.5, 0, 0.5], ["O", "2i", 0.1547, 0.6386, 0.1251], ["O", "2i", 0.1622, 0.0957, 0.1268], ["O", "2i", 0.1665, 0.1998, 0.3757], ["O", "2i", 0.328, 0.8826, 0.9105], ["O", "2i", 0.3709, 0.2756, 0.5931], ["O", "2i", 0.3798, 0.7963, 0.6418]], "relaxed_in": "r²SCAN", "starting_structure": "a calculated one from the Open Quantum Materials Database"}, "notes_on_the_results": {"notes": ["Optical vibrations at Γ in cm⁻¹, each with the element that has the largest share of its kinetic energy: 53 (50% O), 59 (54% Ba), 68 (50% O), 74 (63% Ba), 81 (66% Ba), 90 (77% Ba), 93 (85% Ba), 104 (74% Ba), 105 (62% Ba), 111 (66% Ba), 112 (43% Ba), 118 (86% Ba), 123 (77% Ba), 129 (55% Ba), 138 (31% Ba), 140 (57% O), 141 (42% Ba), 147 (47% O), 147 (40% Cu), 154 (48% Cu), 178 (89% O), 191 (58% Te), 198 (75% O), 207 (49% O), 224 (89% O), 242 (66% Cu), 245 (84% O), 256 (76% O), 260 (64% Cu), 268 (54% O), 279 (85% O), 316 (95% O), 333 (64% O), 346 (68% O), 349 (81% O), 354 (52% O), 358 (99% O), 371 (100% O), 386 (71% O), 389 (99% O), 391 (76% O), 392 (100% O), 403 (99% O), 447 (86% O), 477 (95% O), 556 (98% O), 569 (100% O), 574 (100% O), 585 (87% O), 586 (100% O), 607 (93% O), 611 (88% O), 619 (88% O), 644 (92% O), 672 (100% O), 695 (99% O), 696 (87% O). In a polar crystal these are the transverse frequencies.", "Each element's frequency in cm⁻¹, if one of its atoms moved in every primitive cell, all in step, with the other atoms held, as a root mean square over sites and directions: Ba 104, Cu 218, Te 304 and O 426. The root mean square of all the frequencies at Γ, with the three acoustic ones as zero, is 354 cm⁻¹."]}, "run_times": {"this_calculation": ["Our DFT code, r²SCAN finite-difference Γ-point phonons with their ground state (40 atoms, 48 k-points, spin-polarised): 3.5 h on 16 vCPUs (AMD EPYC)."]}}